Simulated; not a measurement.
{"formula": "PdCrF6", "space_group": "R-3", "property": "Bader charges", "method": {"name": "r²SCAN+U (U = 1 eV on Cr), with Bader's analysis of the density", "program": "our DFT code", "known_error": "In our tests on over 100 crystals, our DFT code's and VASP's mean charges of an element differed by 0.01 e in the median, and by about 0.3 e at most, in perchlorates, where our DFT code's match a calculation with all the electrons."}, "notes": ["Sites are numbered by element in the order of the structure's list, and are given only where an element's atoms differ by 0.05 e or more.", "A range is over the atoms of one site, which the magnetic order or its distortion makes unlike.", "A Bader charge is not an oxidation state: in a salt it's usually smaller, and in an alloy it also counts how the atoms share the space.", "Our own script averages the atoms' charges, and gives any maximum of the density on a bond between two like atoms of a non-metal or metalloid to those atoms.", "The remaining notes are on the crystal's structure and ground state.", "r²SCAN+U can choose the wrong magnetic order, or give one to a crystal that really has none."], "caution": "The crystal's structure or ground state is in some doubt; see the notes after the results.", "structure": {"cell": {"a": 4.924, "c": 13.676}, "sites": [["Pd", "3a", 0, 0, 0], ["Cr", "3b", 0, 0, 0.5], ["F", "18f", 0.0211, 0.348, 0.0863]], "relaxed_in": "r²SCAN+U (U = 1 eV on Cr)", "starting_structure": "a calculated one from the Open Quantum Materials Database"}, "values": {"mean_charges_e": {"Pd": 1.66, "Cr": 2.11, "F": -0.63}, "charges_of_unlike_sites_e": {"F": {"from": -0.66, "to": -0.61}}, "mean_basin_volumes_Å3": {"Pd": 12.2, "Cr": 7.3, "F": 12.7}}, "ground_state": {"method": "r²SCAN+U", "program": "our DFT code", "energy_above_hull_meV_per_atom": 42, "magnetic_order": "antiferromagnetic"}, "notes_on_the_results": {"notes": ["The remaining notes are on the crystal's structure and ground state.", "In its magnetic order, a distortion strains the crystal by up to 2.7% and shifts atoms by up to 0.07 Å, which is averaged out in the structure that is given.", "The crystal has moments on Pd, which has no U, and in our tests on such compounds the gap in r²SCAN+U was typically a third of HSE06's."]}, "run_times": {"this_property": ["Our DFT code, r²SCAN+U single point with Bader charges (16 atoms, 200 k-points, spin-polarised): 26 s on 16 vCPUs (AMD EPYC)."]}}